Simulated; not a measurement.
{"film": "amorphous In–Ga–Zn oxide (In:Ga:Zn = 4:1:1)", "defect": "one H in an oxygen vacancy", "series": "Single H atoms in oxygen vacancies in amorphous In–Ga–Zn oxide (In:Ga:Zn = 4:1:1), from site to site", "method": "Plane-wave PAW DFT in our DFT code, at the one k-point (¼, ¼, ¼) and at the film's own fixed lattice. r²SCAN found the structures, with the middle of a smooth cutoff at 330 eV in the searches and then at 540 eV. HSE06, DD-PBE0 and HISS are single points at those structures, at 510 eV. DD-PBE0 has 1/ε∞ = 0.257 of exact exchange, by the film's calculated ε∞, and HISS is a double range-separated hybrid. An even number of electrons was relaxed without spin, and then tested for a lower magnetic state in r²SCAN, but in the hybrids only at saddles with a narrow gap. \"HSE06, relaxed\" is no single point, but has each structure converged again in HSE06. At each charge DFT relaxed starting structures about the site, and for a full shell that stayed there a learned potential proposed more. The lowest form at the site was taken, which needn't be the lowest in the cell. Where hops were searched, it then settled, step by step, into any lower minimum that it reaches with its electrons kept, either over less than 0.2 eV or, if that minimum is no hop away, by a way no higher than its lowest hop. Values are for the settled form unless they say otherwise. Only forms with the H on metal were searched, and a hydroxyl beside trapped electrons may lie lower. Further electrons count as the defect's if a metal within 4.2 Å of the H has a good share of them, so their trap may be a new bond beside it. Some starts at −1 moved metals or an O by 1 to 3 Å to make room for one, and how fast such a form arises is unknown. The learned potential followed up only the first round of those starts, and only where that gave a new or lower form. A formation energy has the Fermi level at the conduction edge, counts O from ½O₂ and H from ½H₂ at rest, and has Kumagai and Oba's correction for a charge's images. A level (q/q′) is the Fermi level at which those charges tie. Levels are counted from the same method's conduction edge in the perfect cell, with its atoms at rest, so a negative one is in the gap and a positive one in the band. That edge is at Γ, from a 2×2×2 mesh. Electrons that spread over more than a quarter of the atoms are the band's, and give no value. Atoms' shares and charges, lengths and harmonic wavenumbers are r²SCAN's. A free energy adds the ideal gas and three modes for each atom that comes or goes, and no other change in the film's vibrations or edges. To see whether the glass itself had relaxed, each full shell's form was undone, with any missing O put back in the best of up to 25 holes. A form one hop away wasn't, and may include such a gain. It's the end of one of the lowest few hops, and others may end lower. In, Ga and Zn count as bonded to O within 2.65, 2.35 and 2.5 Å, and to H within 2.45, 2.2 and 2.25. A bond to O is broken or made if it passes that by 0.15 Å on both sides. Coordinates are in Å from the O, the vacant site, the H or the middle of two H.", "film's_making": "The film is modelled by 7 cubic, periodic and stoichiometric cells of 174 atoms, with no surface and no hydrogen of their own. A learned potential cooled each from a melt, at 10 K/ps from 1,900 to 700 K, at no pressure. 1 more of this film's cells was dropped for beginning to crystallise. r²SCAN relaxed the cells to zero pressure, though a cube keeps a shear stress of about 1 GPa, and aged them: it put a vacancy (neutral, and +2) or a proton at each O, or a hydride beside each metal atom, relaxed, undid that and relaxed again, and kept any form that was over 0.04 eV lower with no O–O or metal–metal bond. A wider search can still find lower ones. A sputtered or ALD film isn't made so, and its structure may differ.", "known_errors": "At 34 sites r²SCAN's search was repeated with twice the effort and another seed. Of their 60 forms, 49 kept their energy within 0.05 eV. Seven came out lower, by up to 0.4 eV (about 30% of r²SCAN's gap), and four higher, by up to 0.75. Forms in five compositions were relaxed again in cells eight times as large, in r²SCAN at the lower cutoff and with no new search. Some bare vacancies then gave their electrons to the band, and fell by 0.4 to 1.5 eV (30% of r²SCAN's gap or more), so the small cell can hold forms that a film wouldn't. They were all three neutral ones whose filled level lay within 0.3 eV of the conduction edge, three of 13 from there to 0.7, and seven of nine at +1 within 0.6, but none of 13 deeper forms. With electrons kept at the defect, 39 levels moved by 0.05 eV (root mean square; 4% of that gap), and 81 formation energies by 0.06, but 20 others, in which more than five atoms move over 0.5 Å, by 0.18 (15%). At the same structures, 16 r²SCAN levels differed in VASP by 0.04 eV, and 40 formation energies by 0.07 (root mean squares; 3 and 5% of the gap). From each method's conduction edge, 29 levels lay on average 0.57 eV higher in r²SCAN than in the RPA with G₀W₀'s edge, and 0.40 higher in HSE06 (19 and 14% of G₀W₀'s gap). DD-PBE0's and HISS's differed from the RPA's by 2 and 5% of it (root mean squares), though their gaps are 17% wider. Those tests were made before starts that rearrange the film were added at −1. With about twice the starts, that form's energy then stayed within 0.05 eV at 11 of 16 sites, fell at two, by up to 0.7 eV (about half of r²SCAN's gap), and rose at three, by up to 0.5. In cells eight times as large, 20 forms with two electrons trapped beside one H were relaxed again too. Five of the nine whose filled level lay over r²SCAN's conduction edge or within 0.3 eV of it gave them to the band, but none of 11 deeper ones. With their electrons kept, their levels moved by 0.05 eV (root mean square; 3% of r²SCAN's gap). ", "lab_check": "We found no measured thermodynamic level or formation energy of this defect in an amorphous film, so those and their trends with composition are unchecked. In crystalline ZnO, r²SCAN makes H on an O site a shallow donor, as is observed. Five of hydrogen's harmonic wavenumbers in crystalline ZnO and In₂O₃ were 5.3% from measured ones in r²SCAN (root mean square, with the stretches' anharmonicity taken out), which just misses our bar of 5%. This defect's two were 8% low and 5% high. HSE06's gap of amorphous InGaZnO₄ is 21% under measured ones, and DD-PBE0's and HISS's are 8 to 9% over.", "cell": {"atoms": "In48 Ga12 Zn12 O102", "side_Å": 13.16, "film's_density_g/cm³": 6.37}, "site": "cell 1, site 134 (In2Ga2), an O that was chosen at random, apart from its cell's others", "that_O_in_the_perfect_film": {"its_metals_(and_how_many_O_each_has)": "Ga at 1.86 Å (5 O), Ga at 1.89 Å (5 O), In at 2.23 Å (6 O), In at 2.29 Å (6 O)", "Bader_charge_e": -1.32, "electron's_potential_energy_over_the_mean_at_O_eV": -0.57, "atoms_within_3.5_Å_xyz": "O 0.00 0.00 0.00; Ga -1.21 -1.25 0.65; Ga 1.11 1.08 1.10; In -1.14 1.34 -1.37; In 1.49 -0.79 -1.55; O 2.43 0.89 -0.47; O 0.13 0.26 -2.70; O -2.37 -0.57 -1.22; O -0.18 1.25 2.55; O 2.11 -0.27 1.93; O -0.89 -2.81 -0.29; O -0.34 -2.05 2.18; O -2.57 -0.36 1.56; O -1.77 2.45 0.52; O 2.10 -2.53 -0.38; O 1.22 2.97 0.93; Ga -2.06 1.45 2.22; O 0.01 3.12 -1.33"}, "cell's_gap_eV": {"r²SCAN": 1.07, "HSE06": 2.11, "DD-PBE0": 2.86, "HISS": 2.98, "HSE06, relaxed": 2.19}, "calculated_static_permittivity_in_the_correction": 14.0, "charges": [{"charge": "+1", "starting_structures": "28", "hydrogen_is": "H on metal", "hydrogen": [{"nearest_O_Å": 2.601, "its_metals": "Ga at 1.69 Å (4 O), Ga at 1.93 Å (4 O), In at 2.42 Å (5 O)", "Bader_charge_e": -0.52}], "from_the_chosen_site_Å": 0.23, "film's_change": {"furthest_move": "O by 0.17 Å"}, "atoms_within_3.5_Å_xyz": "H 0.00 0.00 0.00; Ga -1.11 -1.19 0.45; Ga 1.24 1.14 0.95; In -1.12 1.44 -1.58; O 2.37 0.85 -0.64; In 1.68 -0.83 -1.84; O -0.09 1.27 2.31; O -2.21 -0.49 -1.37; O 0.21 0.28 -2.75; O 2.18 -0.26 1.74; O -0.24 -2.01 1.96; O -2.47 -0.33 1.37; O -0.77 -2.73 -0.52; O -1.68 2.46 0.31; Ga -1.99 1.49 2.03; O 2.19 -2.50 -0.59; O 1.31 3.02 0.72", "H's_wavenumbers_cm⁻¹": [1465, 951, 728], "formation_energy_eV": {"r²SCAN": 3.65, "HSE06": 3.63, "DD-PBE0": 3.97, "HISS": 4.28, "HSE06, relaxed": 3.68}, "of_which_the_images'_correction_in_r²SCAN_eV": 0.1, "a_lower_form_one_hop_away": {"hop": "H moves among the metals", "barrier_in_r²SCAN_eV": 0.42, "formation_energy_eV": {"r²SCAN": 3.05, "HSE06": 3.19, "DD-PBE0": 3.54, "HISS": 4.06, "HSE06, relaxed": 3.23}}, "to_add_for_a_free_energy_eV": {"for its O, against 0.2 bar of O₂": {"100 °C": -0.41}, "for its H, against 0.05 bar of H₂": {"100 °C": 0.31, "250 °C": 0.43}, "note": "Those two gases can't be in equilibrium together. In H₂, water sets a far lower potential for O, which wasn't calculated."}}, {"charge": "0", "starting_structures": "3, of which 3 gave electrons to the conduction band", "no_form": "r²SCAN found none here, and the hybrids weren't tried."}, {"charge": "−1", "starting_structures": "74, of which 58 gave electrons to the conduction band, 3 trapped their charge elsewhere in the film and 2 went to another place or bonding", "hydrogen_is": "H on metal", "hydrogen": [{"nearest_O_Å": 2.393, "its_metals": "Ga at 1.63 Å (4 O), In at 1.93 Å (5 O)", "Bader_charge_e": -0.48}], "trapped_electrons": {"of_the_highest_filled_level": "In with 4 O has 21% (and gains 0.71 e), Ga with 3 O has 12% (and gains 0.42 e)", "closest_of_those_metals": "In–Ga at 2.71 Å, against 3.36 in the perfect film"}, "from_the_chosen_site_Å": 0.62, "film's_change": {"furthest_move": "O by 1.59 Å", "move_over_0.5_Å": "3 O", "bonds_broken": "2 In–O", "bonds_made": "3 In–O"}, "atoms_within_3.5_Å_xyz": "H 0.00 0.00 0.00; Ga 1.23 0.51 0.95; In -0.97 0.82 -1.45; O 0.47 -2.34 -0.08; Ga -1.23 -2.12 0.60; O 0.00 0.70 2.45; O -1.59 2.02 0.48; O 2.56 0.22 -0.57; O 0.39 -0.31 -2.65; O -2.16 -1.10 -1.35; In 1.72 -1.55 -1.64; O -2.44 -0.86 1.32; O 1.41 2.43 0.80; Ga -1.89 0.89 2.09; O 2.19 -0.88 1.79; O 0.18 2.62 -1.46; Ga -0.22 3.39 0.33", "H's_wavenumbers_cm⁻¹": [1736, 998, 824], "trapped_electrons'_Kohn–Sham_level_eV": {"r²SCAN": -0.21, "HSE06": -0.76, "DD-PBE0": -1.46, "HISS": -1.29}, "formation_energy_eV": {"r²SCAN": 6.09, "HSE06": 5.86, "DD-PBE0": 5.57, "HISS": 6.09}, "of_which_the_images'_correction_in_r²SCAN_eV": 0.07, "to_add_for_a_free_energy_eV": {"for its O, against 0.2 bar of O₂": {"100 °C": -0.41}, "for its H, against 0.05 bar of H₂": {"100 °C": 0.34}, "note": "Those two gases can't be in equilibrium together. In H₂, water sets a far lower potential for O, which wasn't calculated."}}], "level_(+1/−1)_from_the_conduction_edge_eV": {"r²SCAN": 1.22, "HSE06": 1.12, "DD-PBE0": 0.8, "HISS": 0.9}, "that_level_with_the_lower_forms_one_hop_away_eV": {"r²SCAN": 1.52, "HSE06": 1.33, "DD-PBE0": 1.01, "HISS": 1.01}, "stable_charge_at_the_conduction_edge,_before_any_hop": {"r²SCAN": "+1", "HSE06": "+1", "DD-PBE0": "+1", "HISS": "+1"}, "those_methods_agree_on_it": true, "formation_energy_of_this_site's_vacancy_with_no_H,_before_any_settling_elsewhere,_by_charge_eV": {"+2": {"r²SCAN": 3.6, "HSE06": 3.92, "DD-PBE0": 4.62, "HISS": 5.34, "HSE06, relaxed": 3.94}, "0": {"r²SCAN": 4.49, "HSE06": 4.27, "DD-PBE0": 4.31, "HISS": 4.8}}, "energy_of_filling_it_from_H₂,_for_each_H,_with_electrons_at_the_conduction_edge_eV": {"from charge 0 to +1": {"r²SCAN": -0.84, "HSE06": -0.64, "DD-PBE0": -0.33, "HISS": -0.51}, "from charge +2 to +1": {"r²SCAN": 0.05, "HSE06": -0.29, "DD-PBE0": -0.65, "HISS": -1.05, "HSE06, relaxed": -0.27}}, "notes": ["At charge −1, in r²SCAN, the highest filled level lies over the conduction edge or within 0.3 eV of it, so in a larger cell the band may take its electrons.", "At charge −1, relaxing in HSE06 led to another structure, with a move of 0.7 Å, so that has no value.", "At charge −1, a start whose charge was trapped further off, and so doesn't count as this defect's, lay 0.9 eV lower in the search."], "note_on_the_runs": "A run of rough relaxations has up to four, with the time of all and the steps of the longest.", "run_times": ["rough r²SCAN relaxations of a search, in our DFT code, 14 runs (174 atoms): 38 to 359 s each on 8 vCPUs (AMD EPYC, Intel Xeon).", "relaxations with a learned potential, and not DFT, 2 runs (174 atoms): 4 to 6 s each on one shared H100.", "rough r²SCAN relaxations of a search, in our DFT code, 20 runs (174 atoms): 315 to 1,976 s each on 4 vCPUs (AMD EPYC, Intel Xeon).", "r²SCAN relaxation and single point, in our DFT code, 2 runs (174 atoms): 246 to 272 s each on 8 vCPUs (AMD EPYC, Intel Xeon).", "single points in HSE06, DD-PBE0, HISS, with the search for lower states, in our DFT code, 2 runs (174 atoms): 47 to 53 s each on one H200.", "HSE06 relaxation and single point, in our DFT code, 2 runs (174 atoms): 24 to 26 s each on one H200.", "r²SCAN force constants by finite differences, in our DFT code, 3 runs (174 atoms): 276 to 650 s each on 8 vCPUs (AMD EPYC, Intel Xeon).", "single points in HSE06, DD-PBE0, HISS, with the search for lower states, in our DFT code (174 atoms): 66 s on one H100.", "HSE06 relaxation and single point, in our DFT code (174 atoms): 44 s on one H100.", "the molecule O₂ in each method, in our DFT code (2 atoms): 58 s on one H200.", "the molecule H₂ in each method, in our DFT code (2 atoms): 136 s on one H200.", "r²SCAN relaxation and single point, in our DFT code (174 atoms): 14 s on one H200.", "single points in r²SCAN, HSE06, DD-PBE0, HISS, with the search for lower states, in our DFT code (174 atoms): 149 s on one H200.", "single points in HSE06, with the search for lower states, in our DFT code (174 atoms): 40 s on one H200."]}